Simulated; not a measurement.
{"formula": "Co3Sn2Se2", "space_group": "R-3m", "property": "relaxed structure and formation energy", "method": {"name": "r²SCAN", "program": "dft", "known_error": "On magnetic metals in our tests, it missed measured formation enthalpies by 0.08 eV per atom and volumes by 2% on average. Its competing phases and elements may have used any of our builds. Put on one zero, their energies agreed within 0.13 meV per atom in nine of ten, but about one magnetic run in fifty ended in another state."}, "notes": ["A learned potential took the relaxation's first steps, and DFT finished it. No distortion of lower symmetry was looked for, except any that an order of spins or orbitals brings, so the crystal may be unstable against one.", "The values with spin–orbit coupling rest on a further run, with no atom moved and the spins started along c. All the others leave it out.", "The hull is built from a list of measured and predicted phases of these elements, in the same method. Most of those were relaxed by a learned potential and then loosely by DFT, which in a few left the potential's cell as it was.", "In our tests the cohesive energies of 22 transition metals missed by 0.4 eV per atom on average, and a compound carries its elements' errors in proportion.", "The states at the Fermi level are averaged over about 0.1 eV.", "A label such as Sn1 counts that element's sites, in the structure's order.", "Our list of phases has no other structure of this formula, so none was compared.", "r²SCAN can give a metal moments that are too large, or that the real one lacks, and can choose the wrong order.", "r²SCAN puts the magnetic metals Cr, Fe and Co too low in energy beside many of their compounds, so this crystal's energy above the hull may be too high."], "values": {"formation_energy_eV_per_atom": -0.108, "energy_above_hull_meV_per_atom": 155, "cohesive_energy_eV_per_atom": 3.79, "band_gap_eV": 0.0, "states_at_fermi_level_per_eV_per_atom": 0.31, "unenhanced_sommerfeld_coefficient_mJ_per_K2_per_mol_of_atoms": 0.72, "density_g_per_cm3": 8.22, "volume_Å3_per_atom": 16.52, "magnetic_order": "ferromagnetic", "kind_of_order_is_decided_in_this_method": true, "net_moment_μB_per_formula_unit": 1.0, "formation_energy_with_spin_orbit_eV_per_atom": -0.105, "band_gap_with_spin_orbit_eV": 0.0, "states_at_fermi_level_with_spin_orbit_per_eV_per_atom": 0.3, "dimensions_of_bonding": 3, "is_polar": false, "nearest_neighbours_Å": {"Co–Se": 2.26, "Co–Sn": 2.71}, "neighbours": {"Co": "2 Se at 2.26 Å (180° apart), 4 Co at 2.71 Å and 4 Sn (2 at 2.71 and 2 at 2.76 Å)", "Sn1": "6 Co at 2.76 Å and 6 Se at 3.20 Å", "Sn2": "6 Co at 2.71 Å and 2 Se at 2.91 Å", "Se": "3 Co at 2.26 Å and 4 Sn (1 at 2.91 and 3 at 3.20 Å) [distorted SeCo₃ trigonal pyramid]"}, "shortest_distances_of_other_pairs_Å": {"Sn–Sn": 3.87}, "lowest_mixture_of_other_formulas": [{"formula": "Co2Sn3Se3", "space_group": "R-3", "share_of_atoms": 0.762, "formation_energy_eV_per_atom": -0.346, "structure_is_from": "the Materials Project"}, {"formula": "Co", "share_of_atoms": 0.238}], "energy_above_that_mixture_meV_per_atom": 155}, "structure": {"cell": {"a": 5.424, "c": 13.614}, "sites": [["Co", "9d", 0.5, 0, 0.5], ["Sn", "3a", 0, 0, 0], ["Sn", "3b", 0, 0, 0.5], ["Se", "6c", 0, 0, 0.2861]], "relaxed_in": "r²SCAN", "before_relaxation": {"source": "a calculated one from the Alexandria database", "space_group": "R-3m", "cell": {"a": 5.443, "c": 13.793}, "sites": [["Co", "9d", 0.5, 0, 0.5], ["Sn", "3a", 0, 0, 0], ["Sn", "3b", 0, 0, 0.5], ["Se", "6c", 0, 0, 0.2865]]}}, "notes_on_the_results": {"notes": ["Through its 6 Se, Sn1 shares edges with 6 Sn, and corners with 6 Sn (Sn–Se–Sn 78°). Through its 2 Se, Sn2 shares corners with 6 Sn (Sn–Se–Sn 78°). That count leaves out Co.", "The formation energy is relative to ferromagnetic fcc Co (lower in r²SCAN than its usual form), grey Sn and trigonal Se.", "The relaxed crystal is itself among the listed phases, one built by analogy with a form of Co₃Sn₂S₂."]}, "run_times": {"relaxation_and_ground_state": ["The learned potential PET-OMat, first guess at the structure, which DFT may not use (7 atoms): 10 s on 4 vCPUs (AMD EPYC).", "r²SCAN single point, 5 runs (7 atoms): from 17 s (108 k-points, spin-polarised) to 55 s (9×9×9 k-mesh, spin-polarised) on 4 vCPUs (Intel Xeon), summing to 2.5 min.", "r²SCAN single point, 10 runs (spin-polarised): from 6 s to 2.1 min (both of those: 14 atoms, 256 k-points, light settings) on 16 vCPUs, summing to 6.5 min.", "r²SCAN relaxation, 4 runs (spin-polarised): from 8 s (7 atoms, 7×7×7 k-mesh, 5 steps) to 58 s (14 atoms, 378 k-points, 6 steps) on 16 vCPUs (AMD EPYC), summing to 89 s.", "r²SCAN relaxation (14 atoms, 168 k-points, spin-polarised, 6 steps): 3.8 min on 16 vCPUs (AMD EPYC).", "r²SCAN single point with band energies, 3 runs (7 atoms, 1,024 k-points, spin-polarised): from 9 s (bands at 38 k-points) to 31 s (bands at 37 k-points) on 16 vCPUs, summing to 57 s.", "r²SCAN single point with density of states (7 atoms, 196 k-points, 1,568-point k-mesh for the density of states, spin-polarised): 13 s on 16 vCPUs (Intel Xeon).", "r²SCAN+SOC single point with density of states (7 atoms, 196 k-points, 1,568-point k-mesh for the density of states): 35 s on 16 vCPUs (Intel Xeon).", "Together these used 3.8 vCPU-hours."]}}